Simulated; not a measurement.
{"formula": "Ba4Pt3O9", "space_group": "P1", "property": "Bader charges", "method": {"name": "r²SCAN, with Bader's analysis of the density", "program": "our DFT code", "known_error": "In our tests on over 100 crystals, our DFT code's and VASP's mean charges of an element differed by 0.01 e in the median, and by about 0.3 e at most, in perchlorates, where our DFT code's match a calculation with all the electrons."}, "notes": ["Sites are numbered by element in the order of the structure's list, and are given only where an element's atoms differ by 0.05 e or more.", "A Bader charge is not an oxidation state: in a salt it's usually smaller, and in an alloy it also counts how the atoms share the space.", "Our own script averages the atoms' charges, and gives any maximum of the density on a bond between two like atoms of a non-metal or metalloid to those atoms.", "The values leave out spin–orbit coupling.", "The remaining notes are on the crystal's structure and ground state.", "In our tests on compounds of Rh, Ir, Pd, Pt or Au with oxygen or a halogen, the gap in r²SCAN was typically 30 to 50% narrower than HSE06's, which may itself be too wide."], "structure": {"cell": {"a": 8.625, "b": 10.062, "c": 10.114, "alpha": 119.44, "beta": 90.03, "gamma": 90.05}, "sites": [["Ba", "1a", 0, 0, 0], ["Ba", "1a", 0.0003, 0.3587, 0.705], ["Ba", "1a", 0.006, 0.7058, 0.3456], ["Ba", "1a", 0.2496, 0.6862, 0.6761], ["Ba", "1a", 0.2521, 0.0129, 0.3415], ["Ba", "1a", 0.2564, 0.3415, 0.0135], ["Ba", "1a", 0.5007, 0.0079, 0.0282], ["Ba", "1a", 0.5036, 0.6773, 0.3383], ["Ba", "1a", 0.5048, 0.3824, 0.6806], ["Ba", "1a", 0.7521, 0.0374, 0.3664], ["Ba", "1a", 0.7526, 0.6886, 0.6647], ["Ba", "1a", 0.7549, 0.3225, 0.0172], ["Pt", "1a", 0.0909, 0.6788, 0.003], ["Pt", "1a", 0.172, 0.0162, 0.6704], ["Pt", "1a", 0.3327, 0.3379, 0.3362], ["Pt", "1a", 0.4133, 0.6797, 0.0039], ["Pt", "1a", 0.5103, 0.0922, 0.7504], ["Pt", "1a", 0.6562, 0.34, 0.3395], ["Pt", "1a", 0.7518, 0.6815, 0.084], ["Pt", "1a", 0.8486, 0.0175, 0.6725], ["Pt", "1a", 0.9945, 0.4174, 0.4133], ["O", "1a", 0.0092, 0.8675, 0.6677], ["O", "1a", 0.0095, 0.0331, 0.53], ["O", "1a", 0.0118, 0.1699, 0.8375], ["O", "1a", 0.1759, 0.4795, 0.326], ["O", "1a", 0.1798, 0.3459, 0.4903], ["O", "1a", 0.2197, 0.1638, 0.1708], ["O", "1a", 0.2509, 0.8271, 0.0068], ["O", "1a", 0.2527, 0.5301, 0.8586], ["O", "1a", 0.2538, 0.6741, 0.1567], ["O", "1a", 0.2846, 0.8511, 0.4972], ["O", "1a", 0.3269, 0.0077, 0.8136], ["O", "1a", 0.327, 0.1707, 0.6794], ["O", "1a", 0.4942, 0.1979, 0.3554], ["O", "1a", 0.4948, 0.5036, 0.4872], ["O", "1a", 0.4963, 0.3361, 0.188], ["O", "1a", 0.5272, 0.69, 0.8354], ["O", "1a", 0.5644, 0.828, 0.1615], ["O", "1a", 0.5699, 0.5312, 0.0076], ["O", "1a", 0.6947, 0.0091, 0.8182], ["O", "1a", 0.6963, 0.178, 0.6872], ["O", "1a", 0.7307, 0.8528, 0.4996], ["O", "1a", 0.774, 0.1623, 0.1764], ["O", "1a", 0.8071, 0.3567, 0.5009], ["O", "1a", 0.8112, 0.4866, 0.3331], ["O", "1a", 0.9348, 0.5326, 0.0115], ["O", "1a", 0.9387, 0.8311, 0.155], ["O", "1a", 0.9765, 0.6792, 0.831]], "relaxed_in": "r²SCAN", "starting_structure": "a calculated one from the Materials Project"}, "values": {"mean_charges_e": {"Ba": 1.58, "Pt": 1.21, "O": -1.11}, "charges_of_unlike_sites_e": {"Pt1": 1.46, "Pt2": 1.47, "Pt3": 1.47, "Pt4": 1.46, "Pt5": 0.71, "Pt6": 1.45, "Pt7": 0.72, "Pt8": 1.45, "Pt9": 0.71, "O1": -1.07, "O2": -1.11, "O3": -1.16, "O4": -1.06, "O5": -1.08, "O6": -1.17, "O7": -1.06, "O8": -1.07, "O9": -1.11, "O10": -1.17, "O11": -1.06, "O12": -1.07, "O13": -1.1, "O14": -1.13, "O15": -1.09, "O16": -1.2, "O17": -1.09, "O18": -1.08, "O19": -1.08, "O20": -1.1, "O21": -1.17, "O22": -1.19, "O23": -1.1, "O24": -1.06, "O25": -1.09, "O26": -1.1, "O27": -1.18}, "mean_basin_volumes_Å3": {"Ba": 23.3, "Pt": 14.9, "O": 13.0}}, "ground_state": {"method": "r²SCAN", "program": "our DFT code", "energy_above_hull_meV_per_atom": 0, "magnetic_order": "none"}, "run_times": {"this_property": ["Our DFT code, r²SCAN single point with Bader charges (48 atoms, 64 k-points): 1.7 min on 16 vCPUs (AMD EPYC)."]}}